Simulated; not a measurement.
{"material": "amorphous Si₇₇N₁₇O₆ at 2.220 g/cm³", "family": "covalent amorphous films", "design": {"base": "Si", "second": "O", "second_percent": 6, "third": "N", "third_percent": 17, "fourth": null, "fourth_percent": 0, "packing": 89}, "nominal_atomic_percent": {"N": 17.0, "O": 6.0, "Si": 77.0}, "method": "One cell of this glass, which learned potentials quenched from the melt and DFT then relaxed. One cell's values scatter about the glass's. Springs hindered gas molecules from forming while it was hot, and where there is Si they also hinder any O from bonding to C or H. The density is an input. So fast a quench leaves far more dangling bonds than a real film has, and the composition may really crystallise or unmix. VASP then calculated the cells in r²SCAN+rVV10 at one k-point, without spin. A cell counts as relaxed if no force is over 0.15 eV/Å. A learned potential proposes how the ions follow a strain or a field, and directions in which it slides are pinned. That can leave one cell's modulus a fifth too high. The moduli are Voigt's averages, an upper bound. Neighbours are counted within 0.4 Å of the sum of their covalent radii but not across four-membered rings, and their means are over the atoms other than hydrogen. The mean bond length averages each kind of bond's median, and leaves out bonds to hydrogen. The formation energy is from the elements' crystals and molecules, whose runs had their own cutoff and k-meshes, with no correction. The electrons' responses are plain r²SCAN's. The spectrum is of independent electrons on a finer mesh, with the empty bands raised by HSE06's shift. The index is at 633 nm, from ε∞ in a finite field, with that spectrum's dispersion. A defect's absorption can pull a cell's index below √ε∞.", "check_against_measurements": {"summary": "Against measurements on deposited films, at their measured densities, this method's mean error, and its root-mean-square error in a change, were: Young's modulus 15% high and 31% (9 cases, and 4 with no value); index 31% high and 76% (10 cases, and 7 with no value); dielectric constant κ 4% low and 23% (13 cases, and 1 with no value). Over amorphous materials of all sorts, they were 1% high and 2% for 50 bond lengths, and 1% high and 13% for 53 coordination numbers. The index did no better than predicting no change. No formation energy or thermal conductivity was compared.", "properties": {"Young's modulus": {"bar": "missed, with an error in a change of 31%, against a bar of 22% and 143% for predicting no change", "least_change_taken_as_resolved": "37%"}, "dielectric constant κ": {"bar": "missed, with an error in a change of 23%, against a bar of 15% and 40% for predicting no change", "least_change_taken_as_resolved": "27%"}, "mean bond length": {"bar": "missed, with an error in a change of 2.7% among films, against a bar of 2% and 22% for predicting no change", "least_change_taken_as_resolved": "4%"}, "mean coordination number": {"bar": "missed, with an error in a change of 13% (15% among films), against a bar of 10% and 69% for predicting no change", "least_change_taken_as_resolved": "17%"}}, "failed": {"refractive index": "an error in a change of 76%, against a bar of 3.5% and 18% for predicting no change"}}, "doubts": ["Its gap in r²SCAN is under 0.25 eV on the spectrum's finer mesh, and defect levels often inflate such a cell's ε∞, which here is 12.2."], "atoms_in_the_cell": {"N": 16, "O": 6, "Si": 75}, "density_g_per_cm3": 2.22, "youngs_modulus_gpa": 113.231, "mean_coordination": 3.588, "mean_bond_length_angstrom": 2.182, "formation_energy_ev_per_atom": -0.272, "pressure_gpa": -5.411, "static_dielectric_constant": 14.684, "refractive_index": 3.555, "bulk_modulus_gpa": 60.3, "shear_modulus_gpa": 47.695, "electronic_dielectric_constant": 12.168, "hse06_gap_between_levels_at_gamma_ev": 0.557, "failures": [], "structure_from_the_learned_potential": {"cubic_cell_side_angstrom": 12.198, "positions_angstrom": {"N": [[9.109, 1.98, 1.498], [9.274, 5.281, 6.74], [7.098, 5.72, 5.041], [10.485, 3.36, 2.963], [11.76, 6.477, 6.056], [0.011, 5.596, 3.343], [6.076, 0.402, 5.028], [7.707, 4.137, 2.701], [11.567, 3.822, 5.494], [9.657, 5.768, 4.114], [9.457, 2.3, 6.942], [2.012, 5.078, 5.186], [6.389, 6.363, 7.579], [8.23, 2.034, 4.488], [8.464, 11.865, 6.375], [11.028, 3.565, 8.324]], "O": [[2.097, 10.575, 11.721], [4.105, 6.14, 10.671], [2.666, 8.057, 11.6], [0.177, 8.685, 0.132], [5.263, 8.362, 11.714], [0.943, 8.968, 9.853]], "Si": [[10.628, 5.206, 2.834], [6.505, 2.111, 5.1], [3.858, 2.801, 10.512], [11.918, 8.504, 8.81], [2.678, 3.463, 4.782], [9.251, 10.376, 6.993], [11.546, 3.748, 11.513], [7.502, 5.279, 6.687], [0.608, 11.644, 6.282], [0.936, 5.459, 12.109], [4.83, 5.702, 6.954], [8.243, 9.032, 8.98], [1.556, 3.088, 2.816], [9.198, 1.108, 5.699], [9.551, 5.046, 10.916], [3.974, 1.209, 0.092], [7.856, 7.275, 1.917], [2.345, 0.456, 7.736], [6.012, 1.407, 1.337], [5.36, 5.687, 4.627], [0.278, 5.259, 5.049], [0.164, 1.451, 10.917], [6.098, 3.434, 7.136], [11.766, 2.721, 4.115], [5.593, 9.968, 12.089], [4.91, 3.483, 4.002], [2.872, 8.395, 4.812], [9.855, 10.592, 1.464], [1.45, 9.112, 11.391], [5.097, 8.679, 3.9], [10.781, 2.507, 1.331], [1.408, 5.356, 2.256], [9.704, 6.156, 0.853], [6.134, 3.677, 1.969], [8.211, 2.938, 10.361], [6.145, 10.17, 2.377], [5.581, 6.849, 2.446], [10.752, 0.191, 9.702], [9.177, 11.656, 11.499], [11.283, 0.511, 4.712], [9.99, 6.52, 5.665], [3.343, 4.95, 11.552], [3.095, 0.02, 3.737], [2.851, 6.169, 3.989], [0.253, 4.28, 9.017], [2.359, 1.208, 1.81], [4.163, 8.734, 8.623], [8.924, 8.788, 5.255], [5.491, 12.192, 3.382], [6.61, 9.159, 5.739], [11.711, 11.316, 2.726], [2.948, 7.36, 7.084], [3.918, 11.172, 8.958], [6.032, 2.392, 9.281], [6.73, 11.563, 6.293], [4.055, 7.769, 10.77], [7.278, 10.701, 10.408], [1.811, 2.247, 9.324], [11.342, 10.704, 7.96], [6.358, 8.096, 7.835], [8.139, 1.414, 0.162], [6.085, 12.134, 8.707], [9.9, 2.209, 8.676], [1.522, 10.454, 4.33], [2.938, 1.371, 5.696], [7.994, 5.665, 3.595], [10.068, 7.452, 9.948], [8.411, 9.375, 2.839], [0.207, 0.738, 1.075], [4.38, 5.102, 1.528], [3.628, 11.226, 11.339], [0.579, 6.686, 7.545], [10.323, 3.825, 6.761], [8.75, 2.794, 3.002], [11.458, 7.324, 11.926]]}}, "structure_relaxed_by_dft": {"cubic_cell_side_angstrom": 12.198, "positions_angstrom": {"N": [[9.085, 1.946, 1.519], [9.315, 5.279, 6.749], [7.127, 5.653, 5.103], [10.463, 3.385, 2.94], [11.773, 6.483, 6.018], [12.177, 5.619, 3.309], [6.084, 0.37, 5.061], [7.668, 4.114, 2.735], [11.603, 3.826, 5.454], [9.637, 5.766, 4.117], [9.505, 2.286, 6.929], [2.056, 5.094, 5.073], [6.393, 6.337, 7.61], [8.243, 2.002, 4.508], [8.484, 11.861, 6.384], [11.062, 3.557, 8.315]], "O": [[2.09, 10.533, 11.698], [4.105, 6.08, 10.71], [2.692, 8.035, 11.64], [0.187, 8.676, 0.143], [5.291, 8.325, 11.687], [0.962, 8.902, 9.857]], "Si": [[10.6, 5.242, 2.823], [6.544, 2.08, 5.187], [3.892, 2.787, 10.553], [11.898, 8.466, 8.859], [2.712, 3.471, 4.794], [9.279, 10.367, 6.968], [11.586, 3.787, 11.44], [7.542, 5.263, 6.745], [0.619, 11.603, 6.254], [0.988, 5.403, 12.011], [4.846, 5.644, 6.984], [8.22, 9.08, 8.915], [1.581, 3.097, 2.821], [9.237, 1.09, 5.699], [9.611, 5.161, 10.95], [3.976, 1.171, 0.088], [7.83, 7.275, 1.934], [2.36, 0.438, 7.74], [5.98, 1.431, 1.365], [5.41, 5.591, 4.665], [0.304, 5.277, 4.999], [0.174, 1.437, 10.864], [6.198, 3.374, 7.202], [11.756, 2.727, 4.078], [5.578, 9.941, 12.043], [4.943, 3.347, 4.086], [2.932, 8.293, 4.708], [9.959, 10.277, 1.282], [1.449, 9.046, 11.397], [5.138, 8.751, 3.906], [10.725, 2.565, 1.258], [1.294, 5.347, 2.15], [9.723, 6.267, 0.864], [6.035, 3.7, 2.074], [8.247, 2.993, 10.387], [6.155, 10.207, 2.362], [5.654, 6.855, 2.599], [10.748, 0.17, 9.684], [9.133, 11.691, 11.484], [11.299, 0.49, 4.659], [10.002, 6.515, 5.657], [3.317, 4.909, 11.629], [3.105, 0.039, 3.697], [2.883, 6.068, 3.698], [0.273, 4.278, 9.06], [2.345, 1.22, 1.78], [4.144, 8.69, 8.605], [8.914, 8.789, 5.236], [5.499, 0.018, 3.388], [6.609, 9.161, 5.758], [11.757, 11.292, 2.658], [2.932, 7.295, 7.054], [3.909, 11.127, 8.936], [6.053, 2.354, 9.348], [6.749, 11.55, 6.332], [4.054, 7.712, 10.78], [7.261, 10.709, 10.374], [1.853, 2.269, 9.291], [11.352, 10.675, 7.958], [6.347, 8.077, 7.834], [8.11, 1.445, 0.16], [6.072, 12.12, 8.712], [9.925, 2.221, 8.682], [1.546, 10.414, 4.261], [3.006, 1.401, 5.703], [7.973, 5.627, 3.627], [9.945, 7.697, 10.065], [8.374, 9.378, 2.836], [0.193, 0.79, 1.034], [4.338, 5.251, 1.623], [3.6, 11.194, 11.323], [0.545, 6.601, 7.561], [10.38, 3.816, 6.749], [8.727, 2.772, 3.01], [10.74, 8.343, 0.111]]}}, "run_times": ["melt and quenches on learned NEPs in LAMMPS, and an anneal on PET-MAD-S 1.6, 6 runs (97 to 103 atoms): 3,481 to 3,842 s each on 4 vCPUs (AMD EPYC).", "r²SCAN+rVV10 relaxation in VASP, 6 runs (97 to 103 atoms): 436 to 1,806 s each on 16 vCPUs (AMD EPYC, Intel Xeon).", "r²SCAN response to a field in VASP, 3 runs (97 to 103 atoms): 1,542 to 3,824 s each on 16 vCPUs (AMD EPYC, Intel Xeon).", "r²SCAN response to a field in VASP (again, by damped steps, as the Born charges had missed their sum rule), 2 runs (97 to 103 atoms): 2,673 to 12,685 s each on 16 vCPUs (AMD EPYC, Intel Xeon).", "r²SCAN+rVV10 force constants in VASP, 3 runs (97 to 103 atoms): 787 to 1,319 s each on 16 vCPUs (AMD EPYC).", "r²SCAN+rVV10 elastic constants in VASP, 6 runs (97 to 103 atoms): 1,141 to 1,897 s each on 16 vCPUs (AMD EPYC, Intel Xeon).", "HSE06 levels in VASP, 4 runs (97 to 103 atoms): 127 to 189 s each on 16 vCPUs (AMD EPYC).", "r²SCAN optical spectrum in VASP, 4 runs (97 to 103 atoms): 439 to 869 s each on 16 vCPUs (AMD EPYC).", "r²SCAN response to a field in VASP, with no result: 110 s on 16 vCPUs (AMD EPYC)."]}